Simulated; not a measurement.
{"formula": "CuReO4", "space_group": "I4_1cd", "property": "refractive index and optical absorption", "method": {"name": "r²SCAN by independent particles, moved to HSE06's gap, without excitons, local fields, phonons or spin–orbit coupling", "program": "dft", "known_error": "In our tests on 54 crystals with direct gaps over 1.2 eV, it missed the refractive index measured below the gap by 3% on average, while Abbe numbers were about a quarter too high, and absorption near the edge was often only half the measured."}, "notes": ["If p, d or f levels of Re form a band edge, spin–orbit coupling mixes them, which can brighten a weak or forbidden transition, though not one that parity forbids.", "The onsets share the error of HSE06's gap. In our tests on 25 oxides of early transition metals to which it gave 2 to 4 eV, HSE06 missed the measured gap, mostly an edge of absorption, by 0.4 eV on average, and was usually too wide.", "The remaining notes are on the crystal's structure and ground state.", "r²SCAN binds monovalent Cu in oxides too weakly against divalent Cu and the metal, by about 0.1 eV for each Cu atom in our test against measurement. So it makes Cu₂O unstable against CuO and Cu, though the real one is stable.", "r²SCAN puts Cu's and Ag's filled d levels too high, so such a compound's gap is typically 0.8 to 1.5 eV too narrow, and can close."], "caution": "Some of these results are doubtful; see the notes after them.", "values": {"refractive_index_at_long_wavelengths": 2.4, "electronic_permittivity": 5.78, "refractive_index_at_589_nm": 2.72, "refractive_index_at_589_nm_by_polarisation": {"across c": 2.69, "along c": 2.78}, "birefringence_at_long_wavelengths": 0.049, "birefringence_at_589_nm": 0.084, "abbe_number": null, "onset_of_direct_absorption_at_1_per_μm_eV": 2.72, "onset_above_band_gap_eV": 0.05, "onset_of_direct_absorption_at_10_per_μm_eV": 2.78, "direct_absorption_at_589_nm_per_μm": 0, "efficiency_of_an_ideal_solar_cell_0.5_μm_thick_by_direct_absorption_percent": 8.6}, "structure": {"cell": {"a": 13.77, "c": 7.533}, "sites": [["Cu", "16b", 0.1118, 0.1557, 0], ["Re", "16b", 0.1034, 0.3576, 0.6977], ["O", "16b", 0.0214, 0.3706, 0.1671], ["O", "16b", 0.0354, 0.1492, 0.5381], ["O", "16b", 0.1268, 0.2622, 0.8425], ["O", "16b", 0.1579, 0.3365, 0.4915]], "relaxed_in": "r²SCAN", "starting_structure": "a calculated one from the Materials Project"}, "ground_state": {"method": "r²SCAN", "program": "dft", "energy_above_hull_meV_per_atom": 1, "magnetic_order": "none"}, "notes_on_the_results": {"notes": ["Every transition is moved up by 1.02 eV, which makes the least direct gap 2.67 eV, as in HSE06. That is also its band gap.", "The transition across r²SCAN's least direct gap, at Γ, is forbidden or nearly so: its Kane energy 2|p|²/m is under 0.01 eV. The first transition at that point whose mean Kane energy is 1 eV or more lies 0.48 eV higher.", "The polarisations' onsets lie close together: their spread, from where one reaches 1 per μm to where all do, is 0.02 eV.", "Up to 10 eV, the mean ε₂, smoothed by 0.1 eV, has peaks of 12 at 3.3 eV, 5.3 at 5.4 eV, 4.6 at 6.4 eV and 3.4 at 8.6 eV.", "The mean index rises by 0.4521 from 656 to 486 nm, for an Abbe number of 3.8, which doesn't count, since the crystal absorbs at or near those wavelengths.", "Sunlight (AM1.5G) offers 4.3 mA/cm² above the band gap of 2.67 eV, of which a film 500 nm thick on a mirror, with no reflection at its front, absorbs 3.9. With only the radiative loss of a perfect absorber with that gap, a film's efficiency would be 8.6%.", "Spin–orbit coupling, which is left out, narrows the least direct gap by 0.08 eV, and may move the onsets by as much."]}, "run_times": {"this_property": ["HSE06 single point with band energies (48 atoms, 3×3×3 k-mesh, bands at 5 k-points): 1.8 min on 32 vCPUs (Intel Xeon).", "r²SCAN single point with independent-particle optics (48 atoms, 24 k-points, 421 bands, k·p interpolation between the k-points): 3.2 min on 4 vCPUs (AMD EPYC).", "r²SCAN single point with independent-particle optics (48 atoms, 24 k-points, 1 k-point for the optics, 109 empty bands): 2.5 min on 4 vCPUs (AMD EPYC).", "Together these used 81 vCPU-minutes."]}}